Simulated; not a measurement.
{"molecule": "V(NtBu)F3", "what": "How (tert-butylimido)trifluorovanadium ionises, takes up an electron and breaks into ions, in the gas", "formula": "C4H9F3NV", "ligands": {"NtBu": "tert-butylimido"}, "about": "Each species is calculated as one molecule in vacuum, in its lowest form found. Molecules are chosen to fill series, and some have never been made.", "series": ["The ions of M(NtBu)F3, in the gas", "The ions of V(NtBu)X3, in the gas", "Ions by the loss of NtBu from M(NtBu)F3, in the gas", "Ions by the loss of NtBu from V(NtBu)X3, in the gas", "Ions by the loss of F from M(NtBu)F3, in the gas", "Ions by the loss of X from V(NtBu)X3, in the gas"], "method": {"program": "PySCF 2.15.1, with density fitting. Our own code converges most of its orbitals, by direct minimisation, moves the atoms, and does some of its sums in a faster order.", "structures": "Relaxed in ωB97X-D3(BJ) and def2-TZVP (def2-SVP on C and H past 12 atoms), with core potentials beyond Kr, and with diffuse s and p functions for an anion. Differences of its forces gave the harmonic vibrations. Hirshfeld's charges and spins rest on spherical, spin-restricted Hartree–Fock atoms in their ground configurations, with fractional fillings.", "search": "A neutral's shapes, conformers and spins were searched with the learned potential OrbMol-v2, and then with DFT. Each ion was relaxed in its likely spins, first in def2-SVP, from the neutral's structure, from forms that the potential proposed and, with up to 8 atoms, from stretched and bent ones. It's the lowest form that any start reached, even if its bonds changed. Other isomers weren't searched for, and may lie lower.", "energies": "Differences of single points on those structures, with all electrons and scalar relativity (X2C), in x2c-TZVPPall with diffuse s, p and d functions (on H, x2c-TZVPall with a diffuse s). Each electronic state is the lowest found in ωB97X-D3(BJ), and the other methods start from it. Open shells are unrestricted, and so is a singlet where that was found to lower it. The main method is ωB97M-V, whose VV10 term is added after convergence, and B2GP-PLYP is a double hybrid. Each species has the spin that is lowest in ωB97M-V, unless all three other functionals put another lower. PBE0, and r²SCAN more so, tend to spread a hole or an extra electron too widely, which makes such ions too stable. An anion counts only if it holds its electron, in ωB97M-V and at its own structure, since the energy of one that doesn't depends on the basis.", "shared_terms": "Every method's value includes the same spin–orbit shift, from two-component X2C with Boettger's screening, in a split-valence basis, with 30% exact and 70% non-collinear Slater exchange, whose spin part is scaled where a transition metal's spin would otherwise change. In tests that scaling itself lowered a state by up to 0.14 eV (2% of an ionisation energy), and which states had it isn't recorded. The shift can also miss much of a degenerate level's lowering, which matters most in small radicals of heavy metals. Adiabatic values and thresholds are for 0 K, with the same unscaled zero-point energies. Vertical ones have none. An affinity is positive where the anion lies below the neutral.", "neutrals_whose_search_was_refined_in_PBE0-D3(BJ)_in_dft": ["V(NtBu)F3", "VF3", "V(NtBu)F2"]}, "checks_against_measurements": ["On 24 measured vertical ionisation energies of transition metals' compounds (d⁰ and d¹⁰ halides and oxides, metallocenes and two carbonyls), ωB97M-V is off by a mean of 0.22 eV (2.3%), which passes the limit of 5% that was set beforehand, as do its trends. It had no case like this one, so this counts as unchecked.", "On 23 measured adiabatic ionisation energies of transition metals' compounds (small oxides, carbonyls, Cp compounds and three monofluorides), ωB97M-V is off by a mean of 0.22 eV (2.9%), which passes the limit of 5% that was set beforehand, as do its trends. It had no case like this one, so this counts as unchecked.", "On 36 measured adiabatic electron affinities of transition metals' compounds (mostly oxides and carbonyls, with only two halides), ωB97M-V is off by a mean of 0.20 eV (9.8%), which passes the limit of 12% that was set beforehand, as do its trends. It had no case like this one, so this counts as unchecked.", "On 14 measured vertical detachment energies (two thirds of them of metal halides' closed-shell anions), ωB97M-V is off by a mean of 0.13 eV (2.7%), but that is too few to judge. It gave no value for 1 more. Its mean signed error is -2.0%, and its largest is 0.22 eV. Its differences between related molecules are 17% off, and 5 of the 5 that are clearly not zero have the right sign. The other methods' mean errors are PBE0-D3(BJ) 11.1% on 14, r²SCAN-D4 15.0% on 14, B2GP-PLYP-D3(BJ) 5.4% on 14, CCSD(T) 1.2% on 14.", "On 16 measured thresholds of dissociative ionisation (of halomethanes, three hydrides and three carbonyls), ωB97M-V is off by a mean of 0.25 eV (2.1%), which passes the limit of 3% that was set beforehand, as do its trends. It had no case like this one, so this counts as unchecked.", "Vertical affinities and the other thresholds have no check of their own."], "check_of_the_search": "120 of these molecules, of up to 25 atoms, were drawn at random and calculated again from other starts, with twice the search. Of 63 main-group ones, 59 kept their ionisation energies and adiabatic affinity within 0.05 eV (about 0.5% of an ionisation energy), and in 1 a value changed by over 0.2 eV or only one search found the ion. Of 57 with a transition metal, 54 kept their ionisation energies and adiabatic affinity within 0.05 eV (about 0.5% of an ionisation energy), and in none a value changed by over 0.2 eV or only one search found the ion.", "check_in_a_second_code": "Psi4 1.11 repeated ωB97M-V's single points for 56 small molecules drawn at random, from its own first guess and with no search for the electronic state. Of 99 adiabatic ionisation energies and affinities, 88 agree within 0.02 eV (about 0.2% of an ionisation energy, or 1% of an affinity), and 9 differ by over 0.1 eV. In 8 of those Psi4's total energies are the higher, as they would be if it stopped in a higher state. The median difference is 0.3 meV. ", "doubts": ["Some of these results are doubtful; see the notes after them."], "ionisation": {"vertical_ionisation_energy": {"eV": {"ωB97M-V": 10.63, "PBE0-D3(BJ)": 10.41, "r²SCAN-D4": 10.12, "B2GP-PLYP-D3(BJ)": 12.03}, "agreement": "They agree on its sign, and span 1.91 eV (18% of ωB97M-V's).", "of_which_eV": {"spin–orbit": 0.0}}, "adiabatic_ionisation_energy": {"eV": {"ωB97M-V": 9.95, "PBE0-D3(BJ)": 9.77, "r²SCAN-D4": 9.55, "B2GP-PLYP-D3(BJ)": 11.32}, "agreement": "They agree on its sign, and span 1.77 eV (18% of ωB97M-V's).", "of_which_eV": {"zero-point": -0.09, "spin–orbit": 0.0}}, "the_ion's_relaxation_from_the_neutral's_structure_in_ωB97M-V_eV": -0.59, "the_orbital_that_is_emptied_in_ωB97M-V": {"percent_on": {"N 2p": 43, "V 3d": 21, "C 2p": 19, "F 2p": 11}, "rms_radius_Å": 1.8, "without_that_electron_it_is_a": "doublet"}}, "attachment": {"vertical_electron_affinity": {"eV": {"ωB97M-V": 1.3, "PBE0-D3(BJ)": 1.13, "r²SCAN-D4": 0.67, "B2GP-PLYP-D3(BJ)": 0.42}, "agreement": "They agree on its sign, and span 0.88 eV (68% of ωB97M-V's).", "of_which_eV": {"spin–orbit": 0.0}}, "adiabatic_electron_affinity": {"eV": {"ωB97M-V": 2.21, "PBE0-D3(BJ)": 1.98, "r²SCAN-D4": 1.58, "B2GP-PLYP-D3(BJ)": 1.26}, "agreement": "They agree on its sign, and span 0.95 eV (43% of ωB97M-V's).", "of_which_eV": {"zero-point": 0.08, "spin–orbit": 0.0}}, "anion's_vertical_detachment_energy": {"eV": {"ωB97M-V": 2.96, "PBE0-D3(BJ)": 2.76, "r²SCAN-D4": 2.23, "B2GP-PLYP-D3(BJ)": 1.88}, "agreement": "They agree on its sign, and span 1.08 eV (36% of ωB97M-V's).", "of_which_eV": {"spin–orbit": 0.0}}, "the_ion's_relaxation_from_the_neutral's_structure_in_ωB97M-V_eV": -0.84, "the_extra_electron's_orbital_in_the_relaxed_anion_in_ωB97M-V": {"percent_on": {"V 3d": 75, "F 2p": 14, "beyond the free atoms' filled and partly filled shells": 6}, "rms_radius_Å": 1.1, "without_that_electron_it_is_a": "singlet"}}, "breaking": {"a_threshold_is": "The least energy that an electron has to bring, for two parts at rest in their lowest forms. An ion can appear later than that, since no barrier or rate of breaking is calculated, and attachment happens only at the molecule's resonances, which aren't calculated either. A negative threshold means that the step gives out energy. To break a bond into neutrals or an ion pair, an electron usually has to excite the molecule first, which can take several eV more than the energy given. Only the breaks that are listed were calculated, and another, such as one within a ligand or the loss of H2 or HX, may need less.", "breaks": [{"parts": [{"species": "VF3", "name": "vanadium trifluoride", "spins": {"VF3": "triplet", "VF3⁺": "doublet", "VF3⁻": "quartet"}, "in_ωB97M-V_eV": {"adiabatic ionisation energy": 10.21, "adiabatic electron affinity": 1.79}}, {"species": "NtBu", "name": "tert-butylnitrene", "spins": {"NtBu": "triplet", "NtBu⁺": "doublet", "NtBu⁻": "doublet"}, "in_ωB97M-V_eV": {"adiabatic ionisation energy, to NtBu⁺ (rearranged)": 6.0, "adiabatic electron affinity": 0.28}, "notes": ["NtBu⁺ has 1 stretched or broken C–C bond (2.60 Å) and 1 new C–N contact at a bonding distance (1.42 Å)."]}], "thresholds": [{"bond dissociation energy at 0 K": "V(NtBu)F3 → VF3 + NtBu", "eV": {"ωB97M-V": 3.36, "PBE0-D3(BJ)": 3.51, "r²SCAN-D4": 4.2, "B2GP-PLYP-D3(BJ)": 4.74}, "agreement": "They agree on its sign, and span 1.38 eV (41% of ωB97M-V's).", "of_which_eV": {"zero-point": -0.16, "spin–orbit": 0.0}}, {"dissociative ionisation": "e⁻ + V(NtBu)F3 → VF3⁺ + NtBu + 2 e⁻", "eV": {"ωB97M-V": 13.56, "PBE0-D3(BJ)": 13.62, "r²SCAN-D4": 13.84, "B2GP-PLYP-D3(BJ)": 14.76}, "agreement": "They agree on its sign, and span 1.20 eV (9% of ωB97M-V's).", "of_which_eV": {"zero-point": -0.12, "spin–orbit": 0.0}, "dissociation_energy_of_V(NtBu)F3⁺_into_these_in_ωB97M-V_eV": 3.61}, {"dissociative ionisation": "e⁻ + V(NtBu)F3 → VF3 + NtBu⁺ (rearranged) + 2 e⁻", "eV": {"ωB97M-V": 9.36, "PBE0-D3(BJ)": 9.43, "r²SCAN-D4": 10.1, "B2GP-PLYP-D3(BJ)": 10.74}, "agreement": "They agree on its sign, and span 1.38 eV (15% of ωB97M-V's).", "of_which_eV": {"zero-point": -0.16, "spin–orbit": 0.0}, "dissociation_energy_of_V(NtBu)F3⁺_into_these_in_ωB97M-V_eV": -0.59}, {"dissociative attachment": "e⁻ + V(NtBu)F3 → VF3⁻ + NtBu", "eV": {"ωB97M-V": 1.56, "PBE0-D3(BJ)": 1.77, "r²SCAN-D4": 2.67, "B2GP-PLYP-D3(BJ)": 2.96}, "agreement": "They agree on its sign, and span 1.40 eV (90% of ωB97M-V's).", "of_which_eV": {"zero-point": -0.19, "spin–orbit": 0.0}, "dissociation_energy_of_V(NtBu)F3⁻_into_these_in_ωB97M-V_eV": 3.77}, {"dissociative attachment": "e⁻ + V(NtBu)F3 → VF3 + NtBu⁻", "eV": {"ωB97M-V": 3.08, "PBE0-D3(BJ)": 3.31, "r²SCAN-D4": 3.91, "B2GP-PLYP-D3(BJ)": 4.5}, "agreement": "They agree on its sign, and span 1.42 eV (46% of ωB97M-V's).", "of_which_eV": {"zero-point": -0.24, "spin–orbit": 0.0}, "dissociation_energy_of_V(NtBu)F3⁻_into_these_in_ωB97M-V_eV": 5.29}, {"ion pair": "e⁻ + V(NtBu)F3 → VF3⁻ + NtBu⁺ (rearranged) + e⁻", "eV": {"ωB97M-V": 7.56, "PBE0-D3(BJ)": 7.69, "r²SCAN-D4": 8.57, "B2GP-PLYP-D3(BJ)": 8.96}, "agreement": "They agree on its sign, and span 1.40 eV (19% of ωB97M-V's).", "of_which_eV": {"zero-point": -0.19, "spin–orbit": 0.0}}]}, {"parts": [{"species": "V(NtBu)F2", "name": "(tert-butylimido)difluorovanadium", "spins": {"V(NtBu)F2": "doublet", "V(NtBu)F2⁺": "singlet", "V(NtBu)F2⁻": "triplet"}, "in_ωB97M-V_eV": {"adiabatic ionisation energy": 8.78, "adiabatic electron affinity": 1.84}}, {"species": "F", "name": "fluorine atom", "spins": {"F": "doublet", "F⁺": "triplet", "F⁻": "singlet"}, "in_ωB97M-V_eV": {"adiabatic ionisation energy": 17.43, "adiabatic electron affinity": 3.34}}], "thresholds": [{"bond dissociation energy at 0 K": "V(NtBu)F3 → V(NtBu)F2 + F", "eV": {"ωB97M-V": 4.89, "PBE0-D3(BJ)": 4.93, "r²SCAN-D4": 5.42, "B2GP-PLYP-D3(BJ)": 6.2}, "agreement": "They agree on its sign, and span 1.31 eV (27% of ωB97M-V's).", "of_which_eV": {"zero-point": -0.1, "spin–orbit": 0.0}}, {"dissociative ionisation": "e⁻ + V(NtBu)F3 → V(NtBu)F2⁺ + F + 2 e⁻", "eV": {"ωB97M-V": 13.67, "PBE0-D3(BJ)": 13.58, "r²SCAN-D4": 13.76, "B2GP-PLYP-D3(BJ)": 13.74}, "agreement": "They agree on its sign, and span 0.18 eV (1% of ωB97M-V's).", "of_which_eV": {"zero-point": -0.08, "spin–orbit": 0.0}, "dissociation_energy_of_V(NtBu)F3⁺_into_these_in_ωB97M-V_eV": 3.72}, {"dissociative ionisation": "e⁻ + V(NtBu)F3 → V(NtBu)F2 + F⁺ + 2 e⁻", "eV": {"ωB97M-V": 22.32, "PBE0-D3(BJ)": 22.36, "r²SCAN-D4": 22.95, "B2GP-PLYP-D3(BJ)": 23.57}, "agreement": "They agree on its sign, and span 1.25 eV (6% of ωB97M-V's).", "of_which_eV": {"zero-point": -0.1, "spin–orbit": 0.0}, "dissociation_energy_of_V(NtBu)F3⁺_into_these_in_ωB97M-V_eV": 12.37}, {"dissociative attachment": "e⁻ + V(NtBu)F3 → V(NtBu)F2⁻ + F", "eV": {"ωB97M-V": 3.05, "PBE0-D3(BJ)": 3.19, "r²SCAN-D4": 3.93, "B2GP-PLYP-D3(BJ)": 4.14}, "agreement": "They agree on its sign, and span 1.09 eV (36% of ωB97M-V's).", "of_which_eV": {"zero-point": -0.15, "spin–orbit": 0.0}, "dissociation_energy_of_V(NtBu)F3⁻_into_these_in_ωB97M-V_eV": 5.26}, {"dissociative attachment": "e⁻ + V(NtBu)F3 → V(NtBu)F2 + F⁻", "eV": {"ωB97M-V": 1.55, "PBE0-D3(BJ)": 1.71, "r²SCAN-D4": 2.14, "B2GP-PLYP-D3(BJ)": 2.84}, "agreement": "They agree on its sign, and span 1.29 eV (83% of ωB97M-V's).", "of_which_eV": {"zero-point": -0.1, "spin–orbit": 0.0}, "dissociation_energy_of_V(NtBu)F3⁻_into_these_in_ωB97M-V_eV": 3.77}, {"ion pair": "e⁻ + V(NtBu)F3 → V(NtBu)F2⁺ + F⁻ + e⁻", "eV": {"ωB97M-V": 10.34, "PBE0-D3(BJ)": 10.36, "r²SCAN-D4": 10.47, "B2GP-PLYP-D3(BJ)": 10.38}, "agreement": "They agree on its sign, and span 0.13 eV (1% of ωB97M-V's).", "of_which_eV": {"zero-point": -0.08, "spin–orbit": 0.0}}]}], "notes": ["In ωB97M-V the lowest dissociative ionisation here is e⁻ + V(NtBu)F3 → VF3 + NtBu⁺ (rearranged) + 2 e⁻, at 9.36 eV. It's the lowest in the other methods too.", "Of the thresholds given, the lowest whose ion keeps its own bonds is e⁻ + V(NtBu)F3 → VF3⁺ + NtBu + 2 e⁻, at 13.56 eV.", "In ωB97M-V the form found of V(NtBu)F3⁺ lies 0.59 eV above VF3 and NtBu⁺ (rearranged), so it's at best metastable, and a loose complex of those would be lower.", "In ωB97M-V the lowest dissociative attachment here is e⁻ + V(NtBu)F3 → V(NtBu)F2 + F⁻, at 1.55 eV. It's the lowest in the other methods too."]}, "structures": [{"species": "V(NtBu)F3", "spin": "singlet", "in_ωB97X-D3(BJ)": {"parts": [{"part": "V", "count": 1, "Hirshfeld_charge_e": 0.64}, {"part": "NtBu", "count": 1, "distances_Å": {"V–N": 1.579}, "Hirshfeld_charge_e": 0.02}, {"part": "F", "count": 3, "distances_Å": {"V–F": 1.742}, "Hirshfeld_charge_e": -0.22}], "angles_degrees": {"F–V–F": [111, 112], "F–V–N": [107, 108]}, "zero_point_energy_eV": 3.676, "atoms_Å": "V 0.000 0.000 0.000; C -0.406 -3.744 -0.258; C 0.818 -2.864 -0.545; C 1.986 -3.213 0.386; C 1.234 -2.952 -2.019; N 0.439 -1.491 -0.278; H -1.248 -3.461 -0.907; H -0.157 -4.800 -0.444; H -0.723 -3.637 0.790; H 2.843 -2.548 0.200; H 1.687 -3.111 1.440; H 2.303 -4.253 0.209; H 0.403 -2.655 -2.676; H 2.091 -2.292 -2.221; H 1.522 -3.987 -2.262; F -1.599 -0.049 0.689; F 0.010 0.837 -1.528; F 1.151 0.687 1.112"}}, {"species": "V(NtBu)F3⁺", "spin": "doublet", "⟨S²⟩_in_ωB97M-V": 1.25, "starts_relaxed": {"by the learned potential": 24, "by DFT": 2}, "in_ωB97X-D3(BJ)": {"parts": [{"part": "V", "count": 1, "Hirshfeld_charge_e": 0.81, "Hirshfeld_spin": -0.51}, {"part": "NtBu", "count": 1, "distances_Å": {"V–N": 1.79}, "Hirshfeld_charge_e": 0.56, "Hirshfeld_spin": 1.51}, {"part": "F", "count": 2, "distances_Å": {"V–F": 1.681}, "Hirshfeld_charge_e": -0.11, "Hirshfeld_spin": 0.04}, {"part": "F", "count": 1, "distances_Å": {"V–F": 1.704}, "Hirshfeld_charge_e": -0.14, "Hirshfeld_spin": -0.05}], "angles_degrees": {"F–V–F": [108, 111, 123], "F–V–N": [104, 105]}, "zero_point_energy_eV": 3.591, "atoms_Å": "V 0.000 0.000 0.000; C -1.536 -3.447 -1.080; C -0.109 -2.880 -1.300; C 0.935 -3.668 -0.410; C 0.323 -2.894 -2.785; N -0.065 -1.591 -0.817; H -2.265 -2.897 -1.692; H -1.525 -4.500 -1.398; H -1.827 -3.397 -0.022; H 1.944 -3.255 -0.533; H 0.638 -3.653 0.647; H 0.911 -4.703 -0.783; H -0.388 -2.323 -3.398; H 1.334 -2.480 -2.910; H 0.324 -3.940 -3.122; F -0.680 1.084 -1.090; F 1.587 0.140 0.548; F -1.009 -0.190 1.360"}}, {"species": "V(NtBu)F3⁻", "spin": "doublet", "⟨S²⟩_in_ωB97M-V": 0.77, "starts_relaxed": {"by the learned potential": 24, "by DFT": 2}, "in_ωB97X-D3(BJ)": {"parts": [{"part": "V", "count": 1, "Hirshfeld_charge_e": 0.42, "Hirshfeld_spin": 1.01}, {"part": "NtBu", "count": 1, "distances_Å": {"V–N": 1.657}, "Hirshfeld_charge_e": -0.41, "Hirshfeld_spin": -0.1}, {"part": "F", "count": 2, "distances_Å": {"V–F": 1.845}, "Hirshfeld_charge_e": -0.34, "Hirshfeld_spin": 0.04}, {"part": "F", "count": 1, "distances_Å": {"V–F": 1.82}, "Hirshfeld_charge_e": -0.33, "Hirshfeld_spin": 0.01}], "angles_degrees": {"F–V–F": [97, 111], "F–V–N": [109, 118]}, "zero_point_energy_eV": 3.599, "atoms_Å": "V 0.000 0.000 0.000; C -0.453 -3.492 0.032; C 0.864 -2.793 -0.346; C 2.048 -3.522 0.314; C 1.039 -2.796 -1.874; N 0.831 -1.428 0.126; H -1.306 -2.951 -0.406; H -0.466 -4.539 -0.318; H -0.583 -3.482 1.126; H 2.993 -3.014 0.061; H 1.937 -3.506 1.410; H 2.111 -4.573 -0.021; H 0.213 -2.245 -2.349; H 1.976 -2.284 -2.147; H 1.066 -3.826 -2.273; F -1.792 -0.322 0.297; F -0.156 0.450 -1.783; F 0.590 1.407 0.991"}}], "notes_on_the_results": {"doubts": ["The double hybrid lies 1.40 eV outside the other functionals' range for the vertical ionisation energy (and over 0.6 eV for the adiabatic ionisation energy and 5 thresholds). Either side may be wrong, as where one determinant describes a species badly.", "In ωB97M-V, V(NtBu)F3⁺ is a mixture of spins (⟨S²⟩ is 1.25, against 0.75 for a pure doublet), and no energy is corrected for that.", "In the reference determinant of B2GP-PLYP-D3(BJ), V(NtBu)F2 is a mixture of spins (⟨S²⟩ is 1.21, against 0.75 for a pure doublet), which makes B2GP-PLYP-D3(BJ) less sure.", "In the reference determinant of B2GP-PLYP-D3(BJ), V(NtBu)F3⁺ at the neutral's structure is a mixture of spins (⟨S²⟩ is 1.23, against 0.75 for a pure doublet), which makes B2GP-PLYP-D3(BJ) less sure."]}, "run_times": ["ωB97X-D3(BJ) relaxations of a neutral species, with its vibrations, and its single points in four functionals and with spin–orbit coupling, and its ions at that structure, its Hartree–Fock orbitals and its dipole in small fields, in PySCF, 2 runs (17 to 18 atoms): 1,808 to 2,078 s each on 8 vCPUs (AMD EPYC).", "search over the ions' shapes, conformers and spins, with the learned potential OrbMol-v2, 4 runs (4 to 18 atoms): 16 to 147 s each on 4 vCPUs (AMD EPYC).", "ωB97X-D3(BJ) relaxations of a cation, with its vibrations, and its single points in four functionals and with spin–orbit coupling, in PySCF, 2 runs (17 to 18 atoms): 1,456 to 2,276 s each on 8 vCPUs (AMD EPYC, Intel Xeon).", "ωB97X-D3(BJ) relaxations of an anion, with its vibrations, and its single points in four functionals and with spin–orbit coupling, in PySCF, 2 runs (17 to 18 atoms): 2,051 to 2,300 s each on 8 vCPUs (AMD EPYC).", "ωB97X-D3(BJ) relaxations of a neutral species, with its vibrations, and its single points in four functionals and with spin–orbit coupling, and its ions at that structure, its Hartree–Fock orbitals and its dipole in small fields, in PySCF, 3 runs (1 to 14 atoms): 14 to 732 s each on 4 vCPUs (AMD EPYC).", "ωB97X-D3(BJ) relaxations of a cation, with its vibrations, and its single points in four functionals and with spin–orbit coupling, in PySCF, 3 runs (1 to 14 atoms): 10 to 588 s each on 4 vCPUs (AMD EPYC).", "ωB97X-D3(BJ) relaxations of an anion, with its vibrations, and its single points in four functionals and with spin–orbit coupling, in PySCF, 3 runs (1 to 14 atoms): 13 to 656 s each on 4 vCPUs (AMD EPYC).", "search over shapes, conformers and spins, with the learned potential OrbMol-v2 (14 atoms): 24 s on 4 vCPUs (AMD EPYC)."]}